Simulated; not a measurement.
{"formula": "Nb2NiTe5", "space_group": "Cmcm", "property": "electric field gradients and quadrupole couplings", "method": {"name": "r²SCAN+rVV10", "program": "our DFT code", "known_error": "In our tests on 74 crystals, 83 quadrupole couplings of various elements lay typically 10% from the measured ones, and within 25% four times in five, though small ones can be far off."}, "notes": ["The gradients are for atoms at rest. Vzz is the tensor's principal value of largest size. A coupling is the size of eQVzz/h, for the isotope's tabulated quadrupole moment Q (Stone, IAEA, INDC(NDS)-0833, 2021). A site's number counts its element's sites in the structure's order.", "Spin–orbit coupling is left out, which can move the gradients at and beside Te. In our tests it moved some heavy elements' by next to nothing, and Bi's in Bi₂Se₃ by over half.", "The gradient at Ni is less sure than the known error says. In our repeats of gradients over 0.3 × 10²¹ V/m² that passed our other checks, our DFT code's and VASP's sizes differed by over a quarter at 17 of 48 sites of Ni and 12 of 44 of Ir, against 4% of all others."], "caution": "Some of these results are doubtful; see the notes after them.", "structure": {"cell": {"a": 3.628, "b": 14.136, "c": 16.729}, "sites": [["Ni", "4c", 0, 0.211, 0.25], ["Nb", "8f", 0, 0.2726, 0.6128], ["Te", "4c", 0, 0.8339, 0.25], ["Te", "8f", 0, 0.0853, 0.1456], ["Te", "8f", 0, 0.3584, 0.0446]], "relaxed_in": "r²SCAN+rVV10", "starting_structure": "a guess, made by putting other elements into another crystal's structure, and relaxing or resizing it with learned potentials"}, "values": {"sites": {"Ni": {"Vzz_1e21_V_per_m2": -3.79, "asymmetry": 0.4, "isotope": "61Ni", "quadrupole_coupling_size_MHz": 14.8, "highest_NQR_line_MHz": 7.61}, "Nb": {"Vzz_1e21_V_per_m2": -4.44, "asymmetry": 0.33, "Vzz_axis": "at 61° to its shortest bond (to Te)", "isotope": "93Nb", "quadrupole_coupling_size_MHz": 34.3, "highest_NQR_line_MHz": 5.67}, "Te1": {"Vzz_1e21_V_per_m2": 17.2, "asymmetry": 0.27}, "Te2": {"Vzz_1e21_V_per_m2": -23.2, "asymmetry": 0.83}, "Te3": {"Vzz_1e21_V_per_m2": 15.4, "asymmetry": 0.81}}}, "ground_state": {"method": "r²SCAN+rVV10", "program": "our DFT code", "energy_above_hull_meV_per_atom": 8, "magnetic_order": "none"}, "notes_on_the_results": {"notes": ["By Löwdin's projections, Nb's d orbitals hold 4.30 electrons, and dxy + dx²−y² − (dxz + dyz)/2 − dz² is −0.08, with z along the axis of Vzz. These counts move charge from anions to cations, so they compare only between sites with like neighbours, and to about 0.03 electron. A positive imbalance makes Vzz more positive, but uneven p orbitals, which aren't counted, often outweigh it.", "At Ni, Te1, Te2 and Te3, a coarser mesh of k-points may change the gradient by up to a quarter, or by 0.04 × 10²¹ V/m² where it is small.", "Where the asymmetry is near 1, Vzz's sign and axis say little."]}, "run_times": {"this_property": ["Our DFT code, r²SCAN+rVV10 single point with electric field gradients, 2 runs (16 atoms): 26 s (324 k-points) and 33 s (432 k-points) on 16 vCPUs (AMD EPYC).", "Our DFT code, r²SCAN+rVV10 single point (16 atoms, 324 k-points): 39 s on 16 vCPUs (AMD EPYC).", "Together these used 26 vCPU-minutes."]}}